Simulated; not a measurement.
{"formula": "NaInSnSe4", "space_group": "I-4", "property": "Bader charges", "method": {"name": "r²SCAN+rVV10, with Bader's analysis of the density", "program": "our DFT code", "known_error": "In our tests on over 100 crystals, our DFT code's and VASP's mean charges of an element differed by 0.01 e in the median, and by about 0.3 e at most, in perchlorates, where our DFT code's match a calculation with all the electrons."}, "notes": ["A Bader charge is not an oxidation state: in a salt it's usually smaller, and in an alloy it also counts how the atoms share the space.", "Our own script averages the atoms' charges, and gives any maximum of the density on a bond between two like atoms of a non-metal or metalloid to those atoms.", "The values leave out spin–orbit coupling.", "The remaining notes are on the crystal's structure and ground state.", "The gap in r²SCAN+rVV10 is typically 20 to 30% too narrow, by our tests."], "structure": {"cell": {"a": 6.668, "c": 9.655}, "sites": [["Na", "2a", 0, 0, 0], ["In", "2b", 0, 0, 0.5], ["Sn", "2c", 0, 0.5, 0.25], ["Se", "8g", 0.2277, 0.2366, 0.3571]], "relaxed_in": "r²SCAN+rVV10", "starting_structure": "a calculated one, made by putting other elements into a structure from the Materials Project or the Crystallography Open Database and relaxing it with the learned potential PET-OMat"}, "values": {"mean_charges_e": {"Na": 0.86, "In": 1.15, "Sn": 1.27, "Se": -0.82}, "mean_basin_volumes_Å3": {"Na": 10.6, "In": 20.4, "Sn": 21.6, "Se": 40.5}}, "ground_state": {"method": "r²SCAN+rVV10", "program": "our DFT code", "energy_above_hull_meV_per_atom": 51, "magnetic_order": "none"}, "run_times": {"this_property": ["Our DFT code, r²SCAN+rVV10 single point with Bader charges (7 atoms, 200 k-points): 32 s on 4 vCPUs (Intel Xeon)."]}}